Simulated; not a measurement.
{"formula": "C14H14BrNO4", "space_group": "P2_1", "property": "orbital make-up of the electronic states", "method": {"name": "r²SCAN+rVV10, with Löwdin's projections of the states", "program": "our DFT code", "known_error": "In our tests on 61 crystals, our DFT code and VASP agreed within 0.05 eV on a centre and 1 point on a share nine times in ten, but another choice of orbitals often changes a share by 10 to 60% of itself, and typically moves a centre by 0.1 eV, or by 0.3 for an early metal's d and 0.7 for a metal's p."}, "notes": ["Our DFT code projects the states on free atoms' orbitals, made orthogonal by Löwdin's method, and our own script averages over energy, so counts and shares are approximate.", "A shell's centre is the mean energy of the middle 80% of its filled states, over all its element's atoms, and its marks are the means around their 10% and 90% points. Its count includes its share of the bonds, so a formally empty shell has one too.", "What a shell has below the lowest energy that is counted, as in the 2s bands of N, O and F, is left out, so its count can be short.", "Energies are from the valence-band top, and states are counted down to −12 eV. A shell may have gaps between its marks, so its centre is a mean and needn't be a level. Weight in a distant band can pull a mark far out, and the centre too.", "The shares of the highest filled and the lowest empty state are means over any states that are degenerate with them. Those within 0.3 eV can differ, since a flatter band nearby can outweigh that state.", "The rest of the states lies in shells that aren't named, such as most elements' outer s, or in no orbital, as between the atoms.", "These states are calculated without spin–orbit coupling, which would split Br 4p.", "The remaining notes are on the crystal's structure and ground state.", "In a crystal of molecules, the gap in r²SCAN+rVV10 was typically 35 to 45% narrower than by G₀W₀ in our tests."], "structure": {"cell": {"a": 10.104, "b": 5.307, "c": 12.851, "beta": 101.88}, "sites": [["C", "2a", 0.026, 0, 0.3711], ["C", "2a", 0.0308, 0.666, 0.2374], ["C", "2a", 0.1036, 0.773, 0.3447], ["C", "2a", 0.1167, 0.1077, 0.7655], ["C", "2a", 0.1218, 0.4567, 0.6339], ["C", "2a", 0.1535, 0.9605, 0.1542], ["C", "2a", 0.1598, 0.1037, 0.0642], ["C", "2a", 0.1921, 0.3414, 0.7406], ["C", "2a", 0.2518, 0.828, 0.3437], ["C", "2a", 0.265, 0.942, 0.2386], ["C", "2a", 0.2788, 0.2237, 0.0557], ["C", "2a", 0.3382, 0.5936, 0.3713], ["C", "2a", 0.3857, 0.0585, 0.2281], ["C", "2a", 0.3915, 0.1958, 0.1377], ["H", "2a", 0.0851, 0.4986, 0.2182], ["H", "2a", 0.0698, 0.1224, 0.0021], ["H", "2a", 0.0953, 0.6291, 0.4042], ["H", "2a", 0.1207, 0.9602, 0.707], ["H", "2a", 0.1299, 0.3237, 0.5702], ["H", "2a", 0.1623, 0.0316, 0.8437], ["H", "2a", 0.1692, 0.6331, 0.6181], ["H", "2a", 0.1964, 0.4814, 0.8035], ["H", "2a", 0.2963, 0.2947, 0.7371], ["H", "2a", 0.2841, 0.3378, -0.0132], ["H", "2a", 0.2889, 0.9688, 0.4048], ["H", "2a", 0.2929, 0.4223, 0.333], ["H", "2a", 0.4397, 0.6161, 0.3554], ["H", "2a", 0.4732, 0.0495, 0.2931], ["O", "2a", 0.032, 0.8517, 0.1559], ["O", "2a", 0.0809, 0.2025, 0.3948], ["O", "2a", 0.3654, 0.7161, 0.5506], ["O", "2a", 0.3821, 0.3203, 0.517], ["N", "2a", 0.363, 0.5399, 0.4891], ["Br", "2a", 0.4447, 0.8598, 0.8731]], "relaxed_in": "r²SCAN+rVV10", "starting_structure": "a measured one from the Crystallography Open Database"}, "values": {"filled_shells": {"C 2p": {"electrons_per_atom": 2.7, "centre_eV": -5.11, "lower_mark_eV": -9.3, "upper_mark_eV": -1.6}, "H 1s": {"electrons_per_atom": 0.7, "centre_eV": -5.49, "lower_mark_eV": -9.7, "upper_mark_eV": -2.7}, "O 2p": {"electrons_per_atom": 4.4, "centre_eV": -4.25, "lower_mark_eV": -8.7, "upper_mark_eV": -1.3}, "N 2p": {"electrons_per_atom": 1.9, "centre_eV": -8.34, "lower_mark_eV": -9.1, "upper_mark_eV": -6.5}, "Br 4p": {"electrons_per_atom": 5.0, "centre_eV": -2.24, "lower_mark_eV": -5.3, "upper_mark_eV": -0.9}}, "shares_within_0.3_eV_of_the_valence_band_top_percent": {"C 2p": 59, "O 2p": 19, "Br 4p": 19, "H 1s": 2, "the rest": 1}, "shares_within_0.3_eV_of_the_conduction_band_bottom_percent": {"O 2p": 52, "N 2p": 39, "H 1s": 4, "C 2p": 2, "the rest": 3}, "shares_of_the_highest_filled_state_percent": {"C 2p": 58, "Br 4p": 21, "O 2p": 18, "H 1s": 2, "the rest": 1}, "shares_of_the_lowest_empty_state_percent": {"O 2p": 51, "N 2p": 40, "H 1s": 4, "C 2p": 1, "the rest": 3}}, "ground_state": {"method": "r²SCAN+rVV10", "program": "our DFT code", "energy_above_hull_meV_per_atom": 328, "magnetic_order": "none"}, "notes_on_the_results": {"notes": ["The remaining notes are on the crystal's structure and ground state.", "Its volume ends 8% smaller than in the measured structure from which it began. The calculation leaves out thermal and zero-point expansion."]}, "run_times": {"this_property": ["Our DFT code, r²SCAN+rVV10 single point with density of states (68 atoms, 45 k-points, 330-point k-mesh for the density of states): 3.6 min on 16 vCPUs (AMD EPYC)."]}}